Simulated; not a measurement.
{"material": "amorphous Hf₈₂Al₁₈ oxide", "nominal_atomic_percent": {"Al": 6.19, "Hf": 28.18, "O": 65.64}, "how_its_cells_were_made": "The learned potential PET-MAD-S 1.6 cooled 6 melts of about 99 atoms (starting temperature 4100 to 4500 K) at 91 to 99 K/ps, with its pressure corrected to DFT's, to 45% of their starting temperature, and then to 300 K in a few ps. VASP, in r²SCAN+rVV10 without spin, then relaxed each glass's atoms and volume at 0 K. Springs kept the hot anions from pairing. So fast a quench leaves more disorder than a real glass has, and the composition may really crystallise or unmix.", "cells": 6, "density": {"method": "The volume that VASP's r²SCAN+rVV10 gave after the learned potential's quench.", "known_error": "It was 4% from the measured density (root mean square) in 45 oxide glasses and dense films.", "g_per_cm3": 8.68}, "thermal_conductivity": {"method": "Calculated by the harmonic theory of Allen and Feldman, in r²SCAN+rVV10 without spin, by our plane-wave PAW DFT code. That relaxed each cell's atoms again at its volume, to 0.003 eV/Å, and found its force constants by perturbation theory, at 500 eV and Γ. They were interpolated to 4×4×4 wavevectors, with the long-ranged forces of the Born charges. A mode's diffusivity sums its couplings to the others by the heat flux, and we gave that sum's delta function a Gaussian's standard deviation of 1.2 meV, which is four spacings of the lower half of the modes. The modes have Bose–Einstein statistics, and the structure is frozen at every temperature. Anharmonicity, the long free paths of sound waves, any electrons' heat and a film's interfaces are left out.", "known_error": "It usually reads low, and it failed its check on films. For about 55 bulk oxide glasses at room temperature, it gave a median 0.8 of the measured value, and 0.65 to 1.1 for eight in ten. About a quarter of those were measured as diffusivities, which we multiplied by our own heat capacities. For 19 oxide and nitride films the median was 0.8 too, but that range was 0.5 to 1.6, and it predicted the changes between one laboratory's films no better than assuming none. In–Zn and In–Ga–Zn oxides read 0.45 to 0.75, and no oxide of Hf or Zr could be checked. Other temperatures are nearly unchecked, and the cold values can be much lower still, as Si₃N₄'s was at 100 K.", "numerical_tests": "In tests on three to fourteen oxide cells each, other k-points, a higher cutoff or HSE06 moved the value at 300 K by under 2%. Twice the atoms moved Al₂O₃'s by 2%, and SiO₂'s by −1 ± 8%. VASP's force constants, with our own sum, agreed within 3% in two cells.", "at_300_k_w_per_m_k": 0.865, "its_standard_error_over_the_cells": 0.01, "by_cell_at_300_k_w_per_m_k": {"1": 0.896, "2": 0.87, "3": 0.853, "4": 0.86, "5": 0.811, "6": 0.899}, "thermal_diffusivity_at_300_k_mm2_per_s": 0.338, "by_temperature_w_per_m_k": {"100 K": 0.4, "150 K": 0.565, "200 K": 0.696, "250 K": 0.793, "300 K": 0.865, "400 K": 0.956, "500 K": 1.01, "600 K": 1.04}}, "minimum_thermal_conductivity": {"method": "Cahill and Pohl's formula, for comparison, with the speeds of sound from Voigt's averages of VASP's r²SCAN+rVV10 elastic constants. For those a learned potential proposed how the ions follow a strain.", "known_error": "For about 75 oxides and nitrides, the value at 300 K was a median 1.0 times the measured one, and 0.7 to 1.6 for eight in ten. Such cells' Young's moduli average about a fifth under the measured ones, so the speeds are probably a tenth low.", "longitudinal_and_transverse_speeds_km_per_s": [5.05, 2.61], "at_300_k_w_per_m_k": 0.97, "at_high_temperature_w_per_m_k": 1.1}, "thermodynamics": {"method": "Our harmonic sums over the same r²SCAN+rVV10 modes of our DFT code, at constant volume.", "known_error": "They weren't checked against measurements. They leave out anharmonicity, expansion, the glass transition and the configurational entropy.", "heat_capacity_j_per_g_k": {"100 K": 0.119, "150 K": 0.18, "200 K": 0.229, "250 K": 0.267, "300 K": 0.295, "400 K": 0.331, "500 K": 0.352, "600 K": 0.365}, "vibrational_entropy_at_300_k_j_per_k_and_mole_of_atoms": 19.2, "zero_point_energy_mev_per_atom": 71.1}, "vibrations": {"method": "Our sums over the same harmonic r²SCAN+rVV10 modes and Allen–Feldman diffusivities of our DFT code, with the cells pooled. A participation ratio is 1 where all atoms share a mode's energy equally.", "known_error": "They weren't checked against measurements. In four cells of various glasses, VASP's wavenumbers agreed within about 5 cm⁻¹ (root mean square). So small a cell describes the lowest band poorly, and overstates a localised mode's participation ratio.", "columns": ["per cent of the modes", "their mean diffusivity in mm²/s", "per cent of the conductivity at 300 K", "their mean participation ratio at Γ", "per cent of the infrared intensity at Γ, by the Born charges of every cell"], "by_wavenumber_per_cm": {"0 to 50": [1.6, 0.799, 5.0, 0.17, 0.1], "50 to 100": [7.5, 0.472, 13.9, 0.22, 0.7], "100 to 150": [9.6, 0.382, 14.2, 0.24, 1.3], "150 to 200": [8.3, 0.335, 10.6, 0.31, 2.9], "200 to 250": [7.8, 0.264, 7.5, 0.35, 6.6], "250 to 300": [6.7, 0.276, 6.4, 0.35, 9.5], "300 to 350": [6.6, 0.315, 6.8, 0.36, 13.9], "350 to 400": [6.8, 0.325, 6.8, 0.36, 12.0], "400 to 450": [6.9, 0.321, 6.4, 0.35, 10.4], "450 to 500": [7.0, 0.313, 5.8, 0.35, 10.7], "500 to 550": [6.5, 0.294, 4.6, 0.33, 8.1], "550 to 600": [5.8, 0.288, 3.7, 0.3, 6.9], "600 to 650": [4.4, 0.313, 2.8, 0.28, 5.1], "650 to 700": [3.8, 0.312, 2.1, 0.28, 3.3], "700 to 750": [3.8, 0.284, 1.7, 0.26, 2.7], "750 to 800": [3.4, 0.227, 1.1, 0.2, 2.5], "800 to 850": [2.2, 0.162, 0.5, 0.11, 2.0], "850 to 900": [0.8, 0.112, 0.1, 0.07, 1.0], "900 to 950": [0.3, 0.023, 0.0, 0.02, 0.4]}}, "dielectric_response": {"method": "Perturbation theory in r²SCAN+rVV10 by our DFT code, on a shifted 2×2×2 mesh, with the ions' part from the harmonic modes at Γ. One soft mode can dominate that part in a cell, so these are medians over every cell.", "known_error": "These weren't themselves checked against measurements. In 356 oxide cells both constants were a median 2% above those of a method in VASP, whose static constant erred by about 25% against measured oxides. That one was 1.6 to 1.8 times too high for five of nine films with much La or Zr, and only 0.4 to 0.6 of the four highest measured constants, those of Nb₂O₅, SrTa₂O₆, LaLuO₃ and a bismuth borate.", "electronic_dielectric_constant": 4.18, "static_dielectric_constant": 18.0, "mean_born_charges_e": {"Al": 3.06, "Hf": 4.93, "O": -2.41}}, "run_times": ["r²SCAN+rVV10 relaxation, perturbation theory with a field and Allen–Feldman sums in our DFT code, 6 runs (99 atoms): 704 to 1,393 s each on 16 vCPUs (AMD EPYC)."]}